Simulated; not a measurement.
{"formula": "C7H8BBrO3", "space_group": "P-1", "property": "electric field gradients and quadrupole couplings", "method": {"name": "r²SCAN+rVV10", "program": "dft", "known_error": "In our tests on 74 crystals, 83 quadrupole couplings of various elements lay typically 10% from the measured ones, and within 25% four times in five, though small ones can be far off."}, "notes": ["The gradients are for atoms at rest. Vzz is the tensor's principal value of largest size. A coupling is the size of eQVzz/h, for the isotope's tabulated quadrupole moment Q (Stone, IAEA, INDC(NDS)-0833, 2021). A site's number counts its element's sites in the structure's order.", "Our tests had no ²H. Where water or a CH₃, NH₃ or NH₄ group turns, a measured coupling is an average, and can be far smaller.", "The remaining notes are on the crystal's structure and ground state.", "In a crystal of molecules, the gap in r²SCAN+rVV10 was typically 35 to 45% narrower than by G₀W₀ in our tests."], "caution": "Some of these results are doubtful; see the notes after them.", "values": {"sites": {"C1": {"Vzz_1e21_V_per_m2": -3.65, "asymmetry": 0.16}, "C2": {"Vzz_1e21_V_per_m2": 2.91, "asymmetry": 0.16}, "C3": {"Vzz_1e21_V_per_m2": 2.63, "asymmetry": 0.69}, "C4": {"Vzz_1e21_V_per_m2": 4.88, "asymmetry": 0.12}, "C5": {"Vzz_1e21_V_per_m2": 1.94, "asymmetry": 0.14}, "C6": {"Vzz_1e21_V_per_m2": 3.38, "asymmetry": 0.96}, "C7": {"Vzz_1e21_V_per_m2": 2.82, "asymmetry": 0.15}, "H1": {"Vzz_1e21_V_per_m2": 2.95, "asymmetry": 0.06, "isotope": "2H", "quadrupole_coupling_size_MHz": 0.204, "highest_NQR_line_MHz": 0.156}, "H2": {"Vzz_1e21_V_per_m2": 2.63, "asymmetry": 0.09, "isotope": "2H", "quadrupole_coupling_size_MHz": 0.182, "highest_NQR_line_MHz": 0.14}, "H3": {"Vzz_1e21_V_per_m2": 2.69, "asymmetry": 0.1, "isotope": "2H", "quadrupole_coupling_size_MHz": 0.186, "highest_NQR_line_MHz": 0.144}, "H4": {"Vzz_1e21_V_per_m2": 2.69, "asymmetry": 0.1, "isotope": "2H", "quadrupole_coupling_size_MHz": 0.186, "highest_NQR_line_MHz": 0.144}, "H5": {"Vzz_1e21_V_per_m2": 2.89, "asymmetry": 0.08, "isotope": "2H", "quadrupole_coupling_size_MHz": 0.2, "highest_NQR_line_MHz": 0.154}, "H6": {"Vzz_1e21_V_per_m2": 3.82, "asymmetry": 0.08, "isotope": "2H", "quadrupole_coupling_size_MHz": 0.264, "highest_NQR_line_MHz": 0.203}, "H7": {"Vzz_1e21_V_per_m2": 2.92, "asymmetry": 0.06, "isotope": "2H", "quadrupole_coupling_size_MHz": 0.202, "highest_NQR_line_MHz": 0.155}, "H8": {"Vzz_1e21_V_per_m2": 3.38, "asymmetry": 0.08, "isotope": "2H", "quadrupole_coupling_size_MHz": 0.234, "highest_NQR_line_MHz": 0.18}, "B": {"Vzz_1e21_V_per_m2": 2.94, "asymmetry": 0.35, "isotope": "11B", "quadrupole_coupling_size_MHz": 2.89, "highest_NQR_line_MHz": 1.47}, "O1": {"Vzz_1e21_V_per_m2": 17.0, "asymmetry": 0.76, "isotope": "17O", "quadrupole_coupling_size_MHz": 10.5, "highest_NQR_line_MHz": 2.9}, "O2": {"Vzz_1e21_V_per_m2": 10.3, "asymmetry": 0.17, "isotope": "17O", "quadrupole_coupling_size_MHz": 6.4, "highest_NQR_line_MHz": 1.91}, "O3": {"Vzz_1e21_V_per_m2": 10.3, "asymmetry": 0.42, "isotope": "17O", "quadrupole_coupling_size_MHz": 6.35, "highest_NQR_line_MHz": 1.84}, "Br": {"Vzz_1e21_V_per_m2": 72.4, "asymmetry": 0.07, "Vzz_axis": "towards a neighbouring C", "isotope": "79Br", "quadrupole_coupling_size_MHz": 541, "highest_NQR_line_MHz": 271}}}, "structure": {"cell": {"a": 7.395, "b": 7.8, "c": 8.143, "alpha": 69.29, "beta": 70.87, "gamma": 87.76}, "sites": [["C", "2i", 0.0064, 0.2521, 0.321], ["C", "2i", 0.0578, 0.7446, 0.3716], ["C", "2i", 0.067, 0.2203, 0.4753], ["C", "2i", 0.0658, 0.2206, 0.0263], ["C", "2i", 0.1727, 0.6853, 0.6786], ["C", "2i", 0.2349, 0.681, 0.3723], ["C", "2i", 0.2937, 0.6514, 0.5242], ["H", "2i", 0.0139, 0.7693, 0.2515], ["H", "2i", 0.0617, 0.8756, 0.9191], ["H", "2i", 0.0332, 0.3595, 0.9552], ["H", "2i", 0.1836, 0.181, 0.929], ["H", "2i", 0.2229, 0.6662, 0.7943], ["H", "2i", 0.343, 0.1291, 0.2391], ["H", "2i", 0.4343, 0.6076, 0.523], ["H", "2i", 0.4168, 0.0401, 0.6492], ["B", "2i", 0.2617, 0.1398, 0.487], ["O", "2i", 0.1314, 0.2157, 0.1744], ["O", "2i", 0.3008, 0.105, 0.6469], ["O", "2i", 0.3924, 0.1024, 0.3416], ["Br", "2i", 0.4024, 0.6384, 0.158]], "relaxed_in": "r²SCAN+rVV10", "starting_structure": "a measured one from the Crystallography Open Database"}, "ground_state": {"method": "r²SCAN+rVV10", "program": "dft", "energy_above_hull_meV_per_atom": 222, "magnetic_order": "none"}, "notes_on_the_results": {"notes": ["By Löwdin's projections, Br's p orbital along the axis of Vzz holds 1.22 electrons, and the two across it 1.95 each on average. These counts move charge from anions to cations, so they compare only between sites with like neighbours, and to about 0.03 electron. In our tests such counts followed large changes of a gradient, but not always those of about 10%.", "Where the asymmetry is near 1, Vzz's sign and axis say little.", "The remaining notes are on the crystal's structure and ground state.", "Its volume ends 6% smaller than in the measured structure from which it began. The calculation leaves out thermal and zero-point expansion."]}, "run_times": {"this_property": ["r²SCAN+rVV10 single point with electric field gradients (40 atoms, 100 k-points): 16 s on 16 vCPUs (AMD EPYC).", "r²SCAN+rVV10 single point (40 atoms, 100 k-points): 26 s on 16 vCPUs (AMD EPYC).", "Together these used 11 vCPU-minutes."]}}